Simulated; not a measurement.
{"formula": "RhSn", "space_group": "Pnma", "property": "relaxed structure and formation energy", "method": {"name": "r²SCAN", "program": "dft", "known_error": "On alloys and other crystals with few anions or none in our tests, it missed measured formation enthalpies by 0.05 eV per atom and volumes by 1.5% on average. Its competing phases and elements may have used any of our builds. Put on one zero, their energies agreed within 0.13 meV per atom in nine of ten, but about one magnetic run in fifty ended in another state."}, "notes": ["A learned potential took the relaxation's first steps, and DFT finished it. No distortion of lower symmetry was looked for, except any that an order of spins or orbitals brings, so the crystal may be unstable against one.", "The values with spin–orbit coupling rest on a further run, with no atom moved. All the others leave it out.", "The hull is built from a list of measured and predicted phases of these elements, in the same method. Most of those were relaxed by a learned potential and then loosely by DFT, which in a few left the potential's cell as it was.", "In our tests the cohesive energies of 22 transition metals missed by 0.4 eV per atom on average, and a compound carries its elements' errors in proportion.", "The states at the Fermi level are averaged over about 0.1 eV.", "The formation energy is relative to fcc Rh and grey Sn.", "r²SCAN puts grey tin, the reference for Sn, about 0.1 eV per atom too far below white tin, the metal (against the real difference in Mehl et al., arXiv:2010.07168). So a metal's formation energy can be about 0.1 eV too high for each Sn atom, as our fit to measured intermetallics also finds, with a wide scatter. That changes its energy above the hull only where elemental Sn is a competing phase."], "caution": "Some of these results are doubtful; see the notes after them.", "values": {"formation_energy_eV_per_atom": -0.489, "energy_above_hull_meV_per_atom": 0, "cohesive_energy_eV_per_atom": 4.84, "band_gap_eV": 0.0, "states_at_fermi_level_per_eV_per_atom": 0.39, "unenhanced_sommerfeld_coefficient_mJ_per_K2_per_mol_of_atoms": 0.92, "density_g_per_cm3": 9.81, "volume_Å3_per_atom": 18.75, "magnetic_order": "none", "formation_energy_with_spin_orbit_eV_per_atom": -0.484, "band_gap_with_spin_orbit_eV": 0.0, "states_at_fermi_level_with_spin_orbit_per_eV_per_atom": 0.4, "dimensions_of_bonding": 3, "is_polar": false, "nearest_neighbours_Å": {"Rh–Sn": 2.66}, "neighbours": {"Rh": "6 Sn (3 at 2.66, 2 at 2.69 and 1 at 2.70 Å) and 2 Rh at 2.94 Å", "Sn": "6 Rh (3 at 2.66, 2 at 2.69 and 1 at 2.70 Å) and 2 Sn at 3.35 Å"}, "lowest_mixture_of_other_formulas": [{"formula": "Rh5Sn7", "space_group": "I4mm", "share_of_atoms": 0.6, "formation_energy_eV_per_atom": -0.453, "structure_is_by_analogy": true}, {"formula": "Rh5Sn3", "space_group": "Pbam", "share_of_atoms": 0.4, "formation_energy_eV_per_atom": -0.398, "structure_is_by_analogy": true}], "energy_above_that_mixture_meV_per_atom": -58}, "measured": ["Measured on SnRh (P213): volume 16.90 Å³/atom (diffraction).", "Measured on SnRh (P213): volume 16.92 Å³/atom (diffraction)."], "structure": {"cell": {"a": 5.818, "b": 3.908, "c": 6.598}, "sites": [["Rh", "4c", 0.0077, 0.25, 0.2192], ["Sn", "4c", 0.2116, 0.25, 0.5874]], "relaxed_in": "r²SCAN", "before_relaxation": {"source": "a calculated one from the Open Quantum Materials Database", "space_group": "Pnma", "cell": {"a": 5.88, "b": 3.991, "c": 6.525}, "sites": [["Rh", "4c", 0.0104, 0.25, 0.2133], ["Sn", "4c", 0.2057, 0.25, 0.5935]]}}, "notes_on_the_results": {"notes": ["Another structure of this formula, a measured one (COD 1538742) in space group P2_13, lies 27 meV per atom above the crystal.", "Not all of this formula's structures in our list were calculated, and another may lie nearer to the crystal in energy than the one that is 27 meV per atom higher.", "The relaxed crystal is itself among the listed phases, one built by analogy with a form of RhGe.", "No lower state came from starting with parallel spins."]}, "run_times": {"relaxation_and_ground_state": ["The learned potential PET-MAD, first guess at the structure, which DFT may not use (8 atoms): 11 s on 4 vCPUs (AMD EPYC).", "r²SCAN single point, 5 runs (8 atoms): from 11 s (224 k-points, light settings) to 23 s (588 k-points) on 4 vCPUs (Intel Xeon), summing to 84 s.", "r²SCAN relaxation, 2 runs (8 atoms): 11 s (240 k-points, 6 steps) and 19 s (588 k-points, 5 steps) on 16 vCPUs (Intel Xeon).", "r²SCAN single point with band energies (8 atoms, 280 k-points, bands at 256 k-points): 18 s on 16 vCPUs (Intel Xeon).", "r²SCAN single point with density of states (8 atoms, 128 k-points, 1,024-point k-mesh for the density of states): 20 s on 4 vCPUs (Intel Xeon).", "r²SCAN+SOC single point with density of states (8 atoms, 128 k-points, 1,024-point k-mesh for the density of states): 36 s on 16 vCPUs (Intel Xeon).", "Together these used 30 vCPU-minutes."]}}